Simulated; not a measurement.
{"formula": "AlSb", "space_group": "P6_3mc", "property": "point defect", "of": {"defect": "Be on Al's site"}, "method": {"name": "HSE06 supercell at one k-point, with the atoms held where r²SCAN+rVV10 left them after a search in PBEsol, and corrected for its size", "program": "VASP 6.6.1, with our DFT code for the band gap and the permittivities, and pydefect 0.10.1 for the correction"}, "notes": ["Charges from +1 to −1 were calculated, in a supercell of 48 atoms whose images lie 11.2 Å apart. There, at one mean-value k-point, away from Γ, VASP relaxed eight defect structures with PBEsol, and then, with r²SCAN+rVV10, the best at each charge that the defect held. A relaxation stops, often at its first step in the second functional, once it is predicted to gain under 4 meV more in the first or 8 meV in the second, and that gain is counted. One that runs out of steps may have up to 50 meV left. The size correction (after Kumagai and Oba) uses a static permittivity of 11.1 to 11.7 by axis.", "Only the nearest neighbours are listed, so longer bonds may be left out.", "A shallow level's depth isn't the hybrid's own, since the model takes its mass and permittivity from the study in r²SCAN.", "The remaining notes are on the crystal's structure and ground state.", "The gap in r²SCAN+rVV10 is typically 20 to 30% too narrow, by our tests.", "With spin–orbit coupling a gap in r²SCAN+rVV10 is usually too narrow, so it needn't be nearer the real one than the gap without."], "caution": "Some of these results are doubtful; see the notes after them.", "values": {"host_band_gap_eV": 1.64, "stable_charges": [0, -1], "transition_levels": [{"charges": "0/-1", "above_valence_band_eV": 0.05, "below_conduction_band_eV": 1.59, "kind": "shallow acceptor"}]}, "structure": {"cell": {"a": 4.339, "c": 7.156}, "sites": [["Al", "2b", "1/3", "2/3", 0], ["Sb", "2b", "1/3", "2/3", 0.3736]], "relaxed_in": "r²SCAN+rVV10", "starting_structure": "a calculated one from the Materials Project"}, "ground_state": {"method": "r²SCAN+rVV10", "program": "our DFT code", "energy_above_hull_meV_per_atom": 7, "magnetic_order": "none"}, "notes_on_the_results": {"notes": ["VASP then ran HSE06 on two of the defect's structures and on the perfect cell, with the atoms held. Those are the states that were stable in r²SCAN or might become so, and the hybrid hasn't tested any other charge. The valence-band top is the perfect cell's highest level, moved by r²SCAN's step from its k-point to the true top, and the gap of 1.6 eV is HSE06's by our DFT code. These values leave out spin–orbit coupling, which narrows the ground state's gap by 0.22 eV.", "As the Fermi level rises through the gap, the defect's charge goes from 0 to −1. (0/−1) is shallow: no deeper state of its hole was found, and a hydrogen-like model with a calculated band mass of 0.5 free-electron masses binds it by roughly 0.054 eV. No positive state was found to be stable in the gap.", "Counting from the valence-band top, the study from r²SCAN+rVV10's energies, in the same gap, has (0/−1) shallow, about 0.054 eV from the valence-band top by a hydrogen-like model.", "At a charge of −1, it has 4 Sb at 2.47 Å, where Al had 4 Sb at 2.67 Å.", "In HSE06 some of the charge is in a band at a charge of 0, so that state is left out.", "These further numbers aren't settled. A state at a charge of 0 isn't counted, since some of the charge is in a band. If it is counted, then by HSE06's own states, at 0 and −1, (0/−1) lies 0.02 eV above the valence-band top. The energy of so spread a hole depends on the cell. At its one k-point, the perfect crystal's highest filled level lies 0.31 eV below the valence-band top, and the hole gains up to 0.09 eV by exchange with itself.", "The remaining notes are on the crystal's structure and ground state.", "The crystal lies 7 meV per atom above another structure of this formula, a measured one (COD 9008832) in space group F-43m."], "on_the_method": {"known_error": "Only two deep acceptors' levels were checked, which were 0.06 and 0.13 eV deeper than measured."}}, "run_times": {"this_property": ["Our DFT code, r²SCAN single point, 2 runs (4 atoms): 5 s (108 k-points) and 6 s (486 k-points) on 4 vCPUs (AMD EPYC).", "Our DFT code, r²SCAN single point with band energies, 3 runs (4 atoms): from 5 s (108 k-points, bands at 23 k-points) to 9 s (196 k-points, bands at 4 k-points) on 4 vCPUs, summing to 22 s.", "Our DFT code, HSE06 single point with band energies (4 atoms, 144 k-points, bands at 1 k-point): 10 s on 16 vCPUs (AMD EPYC).", "Our DFT code, r²SCAN DFPT Γ-point phonons, permittivity and Born charges with their ground state (4 atoms, 245 k-points, 600-point k-mesh for the density and further k-points of its own for the field's response): 1.9 min on 4 vCPUs (Intel Xeon).", "pydefect, finite-size charge corrections, 8 runs: 2 to 3 s each on 4 vCPUs, summing to 20 s.", "Its runs, timed or not, include those on the perfect crystal, and the semilocal search for the defect's structures."]}}